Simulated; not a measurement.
{"formula": "MnIn2F6", "space_group": "P-1", "property": "magnetic ordering temperature, exchange couplings and magnons", "method": {"name": "r²SCAN+U (U = 1.7 eV on Mn) fit to collinear orders' energies, with a classical Monte Carlo", "program": "The DFT code and UppASD 6.0.2", "known_error": "On oxides and fluorides with a U it was mostly too low, and came within a quarter of the measured ordering temperature for 7 of 9 in our first test but only 1 of 11 in a second, where it gave 0.1 to 2 times the measured one, and it was far too high for a ferromagnetic iodide."}, "notes": ["These values belong to the calculated collinear order, which may well not be the real one, and another order would have others.", "The couplings are from the energies of collinear orders, with the relaxed crystal held. 28 runs were made, in cells of up to 36 atoms. The k-meshes have 24 to 48 points.", "The Curie–Weiss temperature is much rougher than an ordering temperature, and can have the wrong sign where couplings compete.", "A coupling's neighbours are the number of such pairs that an atom of its first site has, on average.", "With the same couplings, quantum spins S would have mean-field and Curie–Weiss temperatures (S + 1)/S times as large as these classical ones.", "With a U the couplings and magnons may still be too strong. Classical spins order too low, which can hide that in the temperature.", "The remaining notes are on the crystal's structure and ground state.", "In our tests on five chlorides and bromides, the gap in r²SCAN with a U was up to 1.5 eV too narrow. We have tested no fluoride, whose gap may be several eV too narrow.", "r²SCAN+U can choose the wrong magnetic order, or give one to a crystal that really has none."], "caution": "Some of these results are doubtful; see the notes after them.", "structure": {"cell": {"a": 4.847, "b": 4.965, "c": 5.698, "alpha": 111.42, "beta": 101.65, "gamma": 89.95}, "sites": [["Mn", "1a", 0, 0, 0], ["In", "2i", 0.4217, 0.3777, 0.6549], ["F", "2i", 0.0629, 0.5995, 0.7636], ["F", "2i", 0.241, 0.9535, 0.3482], ["F", "2i", 0.3626, 0.24, 0.952]], "relaxed_in": "r²SCAN+U (U = 1.7 eV on Mn)", "starting_structure": "a calculated one from the Alexandria database"}, "values": {"neel_temperature_K": null, "mean_field_temperature_K": null, "curie_weiss_temperature_K": -3.6, "model_keeps_the_order": null, "magnon_bandwidth_meV": null, "mean_spins_with_what_they_induce_μB": {"Mn": 5.0}, "chief_couplings": [{"pair": "Mn–Mn", "distance_Å": 4.85, "neighbours": 2, "spins": "parallel", "J_meV": 0.06}, {"pair": "Mn–Mn", "distance_Å": 4.97, "neighbours": 2, "spins": "opposed", "J_meV": -0.12}, {"pair": "Mn–Mn", "distance_Å": 5.7, "neighbours": 2, "spins": "opposed", "J_meV": -0.08}, {"pair": "Mn–Mn", "distance_Å": 6.04, "neighbours": 2, "spins": "parallel", "J_meV": -0.03}, {"pair": "Mn–Mn", "distance_Å": 6.69, "neighbours": 2, "spins": "opposed", "J_meV": -0.11}, {"pair": "Mn–Mn", "distance_Å": 6.94, "neighbours": 2, "spins": "opposed", "J_meV": -0.11}, {"pair": "Mn–Mn", "distance_Å": 6.94, "neighbours": 2, "spins": "opposed", "J_meV": 0.02}, {"pair": "Mn–Mn", "distance_Å": 6.99, "neighbours": 2, "spins": "parallel", "J_meV": -0.02}, {"pair": "Mn–Mn", "distance_Å": 8.19, "neighbours": 2, "spins": "opposed", "J_meV": -0.03}, {"pair": "Mn–Mn", "distance_Å": 8.43, "neighbours": 2, "spins": "parallel", "J_meV": -0.03}, {"pair": "Mn–Mn", "distance_Å": 8.82, "neighbours": 2, "spins": "parallel", "J_meV": -0.01}]}, "ground_state": {"method": "r²SCAN+U", "program": "dft", "energy_above_hull_meV_per_atom": 4, "magnetic_order": "antiferromagnetic"}, "notes_on_the_results": {"notes": ["Some of its fitted couplings may be false, so none of these values can be relied on.", "They are fitted to E = −Σ J e·e over pairs of unit vectors, so a positive J favours parallel spins. There are 11 couplings, out to 8.8 Å, which take in those of longer bonds. The fit misses the energies by 0.01 meV per spin, where those energies span 0.86 meV per spin.", "All of one atom's couplings add up to: Mn +0.80 meV. In such a sum each counts as positive where it favours this order. In the model, parallel spins lie 0.86 meV per spin above this order, with the structure held.", "Cooled in UppASD, the model ends in a spiral or canted state, 0.01 meV per spin below this order. That gain is 1.3% of the cooled state's energy. In that state the Mn–Mn pairs at 6.94 Å that are opposed in this order have a mean cosine of −0.74, and the Mn–Mn pairs at 8.43 Å that are parallel in this order have a mean cosine of −0.05. The gain is under twice what the fit misses its own energies by, so it doesn't show which state is really lower.", "In a classical Monte Carlo (UppASD) the cooled state orders at 2.1 K, against 3.1 K in mean field. Since that state isn't the collinear order that was calculated, neither of its temperatures is given as a value.", "The fit has strong couplings of opposite signs at about 6.9 Å. They may stand in for a longer bond that it lacks, in which case its ordering temperature and magnons may be far off."]}, "run_times": {"this_property": ["r²SCAN+U single point, 28 runs (spin-polarised): from 6 s (18 atoms, 40 k-points) to 21 s (36 atoms, 36 k-points) on 16 vCPUs (AMD EPYC), summing to 5.6 min.", "UppASD, classical Heisenberg Monte Carlo temperature scan with the model's ground state (2 spins and 22 couplings per cell, supercells of some thousands of spins): 24 s on 16 vCPUs (AMD EPYC).", "Together these used 96 vCPU-minutes."]}}